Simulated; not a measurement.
{"formula": "BaY3Ru", "space_group": "P6_3/mmc", "property": "Bader charges", "method": {"name": "r²SCAN, with Bader's analysis of the density", "program": "our DFT code", "known_error": "In our tests on over 100 crystals, our DFT code's and VASP's mean charges of an element differed by 0.01 e in the median, and by about 0.3 e at most, in perchlorates, where our DFT code's match a calculation with all the electrons."}, "notes": ["A Bader charge is not an oxidation state: in a salt it's usually smaller, and in an alloy it also counts how the atoms share the space.", "Our own script averages the atoms' charges, and gives any maximum of the density on a bond between two like atoms of a non-metal or metalloid to those atoms.", "Electrons between the atoms, as in an electride, count as an atom's unless the density has a maximum there."], "caution": "The crystal's structure or ground state is in some doubt; see the notes after the results.", "values": {"mean_charges_e": {"Ba": 0.7, "Y": 0.67, "Ru": -2.72}, "mean_basin_volumes_Å3": {"Ba": 36.0, "Y": 31.6, "Ru": 39.0}}, "structure": {"cell": {"a": 7.899, "c": 6.282}, "sites": [["Ba", "2c", "1/3", "2/3", 0.25], ["Y", "6h", 0.8365, 0.673, 0.25], ["Ru", "2a", 0, 0, 0]], "relaxed_in": "r²SCAN", "starting_structure": "a calculated one from the Alexandria database"}, "ground_state": {"method": "r²SCAN", "program": "our DFT code", "energy_above_hull_meV_per_atom": 58, "magnetic_order": "ferromagnetic", "kind_of_order_is_decided_in_this_method": false}, "notes_on_the_results": {"notes": ["The remaining notes are on the crystal's structure and ground state.", "The magnetic order is undecided, since a rougher run with opposed spins, which are slight within the atomic spheres, ended near or below parallel spins and wasn't followed up. DFT often gives a metal weak moments that the real one lacks, so this one's may not be real."]}, "run_times": {"this_property": ["Our DFT code, r²SCAN single point with Bader charges, 2 runs (10 atoms, 392 k-points, spin-polarised): 45 to 46 s each on 16 vCPUs (Intel Xeon)."]}}